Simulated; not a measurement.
{"formula": "Pt6Si5", "space_group": "P2_1/m", "property": "plasma frequency and Fermi velocity", "method": {"name": "r²SCAN", "program": "The DFT code and BoltzTraP2 26.3.1", "known_error": "In our tests on 28 metals, its plasma frequencies missed the measured ones by 13% in the median and were mostly too high, most of all in the magnets Fe and FeSn, at 1.7 and 2.6 times the measured."}, "notes": ["BoltzTraP2 interpolated the bands from 450 irreducible k-points. The sums over the Fermi surface are at 300 K, without spin–orbit coupling. The plasma frequency is Drude's, unscreened. All electrons are taken to have one mean free path λ, which isn't calculated. Correlations that make electrons heavier are left out."], "values": {"plasma_frequency_eV": 3.06, "rms_fermi_velocity_1e5_m_per_s": 6.81, "resistivity_times_mean_free_path_1e-16_ohm_m2": 37.1, "lowest_plasma_frequency_eV": 1.67, "highest_plasma_frequency_eV": 4.34, "resistivity_times_mean_free_path_along_best_axis_1e-16_ohm_m2": 19.4, "resistivity_times_mean_free_path_along_worst_axis_1e-16_ohm_m2": 116}, "structure": {"cell": {"a": 6.191, "b": 3.519, "c": 15.474, "beta": 93.41}, "sites": [["Pt", "2e", 0.0074, 0.25, 0.2816], ["Pt", "2e", 0.1979, 0.25, 0.9987], ["Pt", "2e", 0.2808, 0.25, 0.8219], ["Pt", "2e", 0.3405, 0.25, 0.1737], ["Pt", "2e", 0.5288, 0.25, 0.577], ["Pt", "2e", 0.8515, 0.25, 0.4479], ["Si", "2e", 0.2216, 0.25, 0.4263], ["Si", "2e", 0.2318, 0.25, 0.665], ["Si", "2e", 0.5647, 0.25, 0.9357], ["Si", "2e", 0.6846, 0.25, 0.7206], ["Si", "2e", 0.9457, 0.25, 0.1198]], "relaxed_in": "r²SCAN", "starting_structure": "a calculated one from the Materials Project"}, "ground_state": {"method": "r²SCAN", "program": "dft", "energy_above_hull_meV_per_atom": 0, "magnetic_order": "none"}, "notes_on_the_results": {"notes": ["The plasma frequency is 4.34 eV along b, 2.56 at 14° from the normal to the bc plane and 1.67 at 14° from c, with a root mean square of 3.06.", "The resistivity times λ is 19.4 × 10⁻¹⁶ Ω m² along b, 48.1 at 15° from the normal to the bc plane and 116 at 15° from c, with a harmonic mean of 37.1."]}, "run_times": {"this_property": ["r²SCAN single point with band energies, 5 runs (22 atoms, 140 k-points): from 22 s (bands at 65 k-points) to 97 s (bands at 450 k-points) on 16 vCPUs, summing to 4.7 min.", "BoltzTraP2, band interpolation and Boltzmann transport, 3 runs (22 atoms, 8 bands): from 3 s (65 irreducible k-points) to 4 s (450 irreducible k-points) on 4 vCPUs (Intel Xeon), summing to 10 s.", "Together these used 76 vCPU-minutes."]}}